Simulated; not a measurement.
{"molecule": "MoO2(OH)", "what": "How hydroxodioxomolybdenum ionises, takes up an electron and breaks into ions, in the gas", "formula": "HMoO3", "ligands": {"OH": "hydroxo"}, "about": "Each species is calculated as one molecule in vacuum, in its lowest form found. Molecules are chosen to fill series, and some have never been made.", "series": ["The ions of MO2(OH), in the gas", "The ions of MoO2X, in the gas", "The ions of MoOₙ(OH), in the gas", "The ions of MoO2(OH)ₙ, in the gas", "Ions by the loss of O from MO2(OH), in the gas", "Ions by the loss of O from MoO2X, in the gas", "Ions by the loss of O from MoO2(OH)ₙ, in the gas", "Ions by the loss of OH from MO2(OH), in the gas", "Ions by the loss of X from MoO2X, in the gas", "Ions by the loss of OH from MoOₙ(OH), in the gas"], "method": {"program": "PySCF 2.15.1, with density fitting. Our own code converges most of its orbitals, by direct minimisation, moves the atoms, and does some of its sums in a faster order.", "structures": "Relaxed in ωB97X-D3(BJ) and def2-TZVP (def2-SVP on C and H past 12 atoms), with core potentials beyond Kr, and with diffuse s and p functions for an anion. Differences of its forces gave the harmonic vibrations. Hirshfeld's charges and spins rest on spherical, spin-restricted Hartree–Fock atoms in their ground configurations, with fractional fillings.", "search": "A neutral's shapes, conformers and spins were searched with the learned potential OrbMol-v2, and then with DFT. Each ion was relaxed in its likely spins, first in def2-SVP, from the neutral's structure, from forms that the potential proposed and, with up to 8 atoms, from stretched and bent ones. It's the lowest form that any start reached, even if its bonds changed. Other isomers weren't searched for, and may lie lower.", "energies": "Differences of single points on those structures, with all electrons and scalar relativity (X2C), in x2c-TZVPPall with diffuse s, p and d functions (on H, x2c-TZVPall with a diffuse s). Each electronic state is the lowest found in ωB97X-D3(BJ), and the other methods start from it. Open shells are unrestricted, and so is a singlet where that was found to lower it. The main method is ωB97M-V, whose VV10 term is added after convergence, and B2GP-PLYP is a double hybrid. Each species has the spin that is lowest in ωB97M-V, unless all three other functionals put another lower. PBE0, and r²SCAN more so, tend to spread a hole or an extra electron too widely, which makes such ions too stable. An anion counts only if it holds its electron, in ωB97M-V and at its own structure, since the energy of one that doesn't depends on the basis.", "CCSD(T)": "On BHandHLYP's determinant of the same state, in x2c-QZVPPall with diffuse s to f functions (on H, x2c-TZVPPall with diffuse s and p). The empty orbitals are cut to the natural ones with fillings over about 10⁻⁴, and MP2 adds the rest. The valence is correlated, with the outer core of groups 1 to 12 and the filled d shell of groups 13 and 14. It isn't extrapolated to a complete basis.", "shared_terms": "Every method's value includes the same spin–orbit shift, from two-component X2C with Boettger's screening, in a split-valence basis, with 30% exact and 70% non-collinear Slater exchange, whose spin part is scaled where a transition metal's spin would otherwise change. In tests that scaling itself lowered a state by up to 0.14 eV (2% of an ionisation energy), and which states had it isn't recorded. The shift can also miss much of a degenerate level's lowering, which matters most in small radicals of heavy metals. Adiabatic values and thresholds are for 0 K, with the same unscaled zero-point energies. Vertical ones have none. An affinity is positive where the anion lies below the neutral.", "neutrals_whose_search_was_refined_in_PBE0-D3(BJ)_in_dft": ["MoO2(OH)", "MoO2", "OH"]}, "checks_against_measurements": ["On 24 measured vertical ionisation energies of transition metals' compounds (d⁰ and d¹⁰ halides and oxides, metallocenes and two carbonyls), ωB97M-V is off by a mean of 0.22 eV (2.3%), which passes the limit of 5% that was set beforehand, as do its trends. It had no case like this one, so this counts as unchecked.", "On 23 measured adiabatic ionisation energies of transition metals' compounds (small oxides, carbonyls, Cp compounds and three monofluorides), ωB97M-V is off by a mean of 0.22 eV (2.9%), which passes the limit of 5% that was set beforehand, as do its trends. It had no case like this one, so this counts as unchecked.", "On 36 measured adiabatic electron affinities of transition metals' compounds (mostly oxides and carbonyls, with only two halides), ωB97M-V is off by a mean of 0.20 eV (9.8%), which passes the limit of 12% that was set beforehand, as do its trends. It had no case like this one, so this counts as unchecked.", "On 14 measured vertical detachment energies (two thirds of them of metal halides' closed-shell anions), ωB97M-V is off by a mean of 0.13 eV (2.7%), but that is too few to judge. It gave no value for 1 more. Its mean signed error is -2.0%, and its largest is 0.22 eV. Its differences between related molecules are 17% off, and 5 of the 5 that are clearly not zero have the right sign. The other methods' mean errors are PBE0-D3(BJ) 11.1% on 14, r²SCAN-D4 15.0% on 14, B2GP-PLYP-D3(BJ) 5.4% on 14, CCSD(T) 1.2% on 14.", "On 16 measured thresholds of dissociative ionisation (of halomethanes, three hydrides and three carbonyls), ωB97M-V is off by a mean of 0.25 eV (2.1%), which passes the limit of 3% that was set beforehand, as do its trends. It had no case like this one, so this counts as unchecked.", "Vertical affinities and the other thresholds have no check of their own."], "check_of_the_search": "120 of these molecules, of up to 25 atoms, were drawn at random and calculated again from other starts, with twice the search. Of 63 main-group ones, 59 kept their ionisation energies and adiabatic affinity within 0.05 eV (about 0.5% of an ionisation energy), and in 1 a value changed by over 0.2 eV or only one search found the ion. Of 57 with a transition metal, 54 kept their ionisation energies and adiabatic affinity within 0.05 eV (about 0.5% of an ionisation energy), and in none a value changed by over 0.2 eV or only one search found the ion.", "check_in_a_second_code": "Psi4 1.11 repeated ωB97M-V's single points for 56 small molecules drawn at random, from its own first guess and with no search for the electronic state. Of 99 adiabatic ionisation energies and affinities, 88 agree within 0.02 eV (about 0.2% of an ionisation energy, or 1% of an affinity), and 9 differ by over 0.1 eV. In 8 of those Psi4's total energies are the higher, as they would be if it stopped in a higher state. The median difference is 0.3 meV. ", "doubts": ["Some of these results are doubtful; see the notes after them."], "ionisation": {"vertical_ionisation_energy": {"eV": {"ωB97M-V": 9.35, "PBE0-D3(BJ)": 9.33, "r²SCAN-D4": 9.15, "B2GP-PLYP-D3(BJ)": 8.91, "CCSD(T)": 9.13}, "agreement": "They agree on its sign, and span 0.44 eV (5% of ωB97M-V's).", "of_which_eV": {"spin–orbit": 0.0}}, "adiabatic_ionisation_energy": {"eV": {"ωB97M-V": 9.05, "PBE0-D3(BJ)": 8.98, "r²SCAN-D4": 8.87, "B2GP-PLYP-D3(BJ)": 8.7, "CCSD(T)": 8.92}, "agreement": "They agree on its sign, and span 0.35 eV (4% of ωB97M-V's).", "of_which_eV": {"zero-point": 0.02, "spin–orbit": 0.0}}, "the_ion's_relaxation_from_the_neutral's_structure_in_ωB97M-V_eV": -0.32, "the_orbital_that_is_emptied_in_ωB97M-V": {"percent_on": {"Mo 4d": 56, "O 2p": 20, "Mo 5s": 18, "beyond the free atoms' filled and partly filled shells": 6}, "rms_radius_Å": 1.4, "without_that_electron_it_is_a": "singlet"}}, "attachment": {"vertical_electron_affinity": {"eV": {"ωB97M-V": 1.75, "PBE0-D3(BJ)": 1.56, "r²SCAN-D4": 1.42, "B2GP-PLYP-D3(BJ)": 1.54, "CCSD(T)": 1.68}, "agreement": "They agree on its sign, and span 0.33 eV (19% of ωB97M-V's).", "of_which_eV": {"spin–orbit": 0.0}}, "adiabatic_electron_affinity": {"eV": {"ωB97M-V": 1.98, "PBE0-D3(BJ)": 1.76, "r²SCAN-D4": 1.66, "B2GP-PLYP-D3(BJ)": 1.8, "CCSD(T)": 1.96}, "agreement": "They agree on its sign, and span 0.32 eV (16% of ωB97M-V's).", "of_which_eV": {"zero-point": 0.02, "spin–orbit": 0.0}}, "anion's_vertical_detachment_energy": {"eV": {"ωB97M-V": 2.11, "PBE0-D3(BJ)": 1.89, "r²SCAN-D4": 1.74, "B2GP-PLYP-D3(BJ)": 1.9, "CCSD(T)": 2.0}, "agreement": "They agree on its sign, and span 0.37 eV (18% of ωB97M-V's).", "of_which_eV": {"spin–orbit": 0.0}}, "the_ion's_relaxation_from_the_neutral's_structure_in_ωB97M-V_eV": -0.21, "the_extra_electron's_orbital_in_the_relaxed_anion_in_ωB97M-V": {"percent_on": {"Mo 4d": 61, "Mo 5s": 27, "O 2p": 10}, "rms_radius_Å": 1.6, "without_that_electron_it_is_a": "doublet"}}, "breaking": {"a_threshold_is": "The least energy that an electron has to bring, for two parts at rest in their lowest forms. An ion can appear later than that, since no barrier or rate of breaking is calculated, and attachment happens only at the molecule's resonances, which aren't calculated either. A negative threshold means that the step gives out energy. To break a bond into neutrals or an ion pair, an electron usually has to excite the molecule first, which can take several eV more than the energy given. Only the breaks that are listed were calculated, and another, such as one within a ligand or the loss of H2 or HX, may need less.", "breaks": [{"parts": [{"species": "MoO(OH)", "name": "hydroxooxomolybdenum", "spins": {"MoO(OH)": "quartet", "MoO(OH)⁺": "triplet", "MoO(OH)⁻": "triplet"}, "in_ωB97M-V_eV": {"adiabatic ionisation energy": 7.86, "adiabatic electron affinity": 1.07}}, {"species": "O", "name": "oxygen atom", "spins": {"O": "triplet", "O⁺": "quartet", "O⁻": "doublet"}, "in_ωB97M-V_eV": {"adiabatic ionisation energy": 13.79, "adiabatic electron affinity": 1.47}}], "thresholds": [{"bond dissociation energy at 0 K": "MoO2(OH) → MoO(OH) + O", "eV": {"ωB97M-V": 6.15, "PBE0-D3(BJ)": 6.1, "r²SCAN-D4": 6.53, "B2GP-PLYP-D3(BJ)": 6.52, "CCSD(T)": 6.38}, "agreement": "They agree on its sign, and span 0.43 eV (7% of ωB97M-V's).", "of_which_eV": {"zero-point": -0.09, "spin–orbit": 0.0}}, {"dissociative ionisation": "e⁻ + MoO2(OH) → MoO(OH)⁺ + O + 2 e⁻", "eV": {"ωB97M-V": 14.01, "PBE0-D3(BJ)": 14.08, "r²SCAN-D4": 14.6, "B2GP-PLYP-D3(BJ)": 14.38, "CCSD(T)": 14.38}, "agreement": "They agree on its sign, and span 0.59 eV (4% of ωB97M-V's).", "of_which_eV": {"zero-point": -0.09, "spin–orbit": 0.0}, "dissociation_energy_of_MoO2(OH)⁺_into_these_in_ωB97M-V_eV": 4.96}, {"dissociative ionisation": "e⁻ + MoO2(OH) → MoO(OH) + O⁺ + 2 e⁻", "eV": {"ωB97M-V": 19.94, "PBE0-D3(BJ)": 19.93, "r²SCAN-D4": 20.22, "B2GP-PLYP-D3(BJ)": 20.17, "CCSD(T)": 19.89}, "agreement": "They agree on its sign, and span 0.33 eV (2% of ωB97M-V's).", "of_which_eV": {"zero-point": -0.09, "spin–orbit": 0.0}, "dissociation_energy_of_MoO2(OH)⁺_into_these_in_ωB97M-V_eV": 10.89}, {"dissociative attachment": "e⁻ + MoO2(OH) → MoO(OH)⁻ + O", "eV": {"ωB97M-V": 5.08, "PBE0-D3(BJ)": 5.28, "r²SCAN-D4": 5.75, "B2GP-PLYP-D3(BJ)": 5.54, "CCSD(T)": 5.32}, "agreement": "They agree on its sign, and span 0.67 eV (13% of ωB97M-V's).", "of_which_eV": {"zero-point": -0.12, "spin–orbit": 0.0}, "dissociation_energy_of_MoO2(OH)⁻_into_these_in_ωB97M-V_eV": 7.06}, {"dissociative attachment": "e⁻ + MoO2(OH) → MoO(OH) + O⁻", "eV": {"ωB97M-V": 4.68, "PBE0-D3(BJ)": 4.73, "r²SCAN-D4": 5.04, "B2GP-PLYP-D3(BJ)": 5.14, "CCSD(T)": 4.99}, "agreement": "They agree on its sign, and span 0.46 eV (10% of ωB97M-V's).", "of_which_eV": {"zero-point": -0.09, "spin–orbit": 0.0}, "dissociation_energy_of_MoO2(OH)⁻_into_these_in_ωB97M-V_eV": 6.66}, {"ion pair": "e⁻ + MoO2(OH) → MoO(OH)⁺ + O⁻ + e⁻", "eV": {"ωB97M-V": 12.54, "PBE0-D3(BJ)": 12.71, "r²SCAN-D4": 13.11, "B2GP-PLYP-D3(BJ)": 13.0, "CCSD(T)": 12.99}, "agreement": "They agree on its sign, and span 0.57 eV (5% of ωB97M-V's).", "of_which_eV": {"zero-point": -0.09, "spin–orbit": 0.0}}]}, {"parts": [{"species": "MoO2", "name": "molybdenum dioxide", "spins": {"MoO2": "triplet", "MoO2⁺": "doublet", "MoO2⁻": "quartet"}, "in_ωB97M-V_eV": {"adiabatic ionisation energy": 8.63, "adiabatic electron affinity": 2.09}}, {"species": "OH", "name": "hydroxyl radical", "spins": {"OH": "doublet", "OH⁺": "triplet", "OH⁻": "singlet"}, "in_ωB97M-V_eV": {"adiabatic ionisation energy": 12.98, "adiabatic electron affinity": 1.7}}], "thresholds": [{"bond dissociation energy at 0 K": "MoO2(OH) → MoO2 + OH", "eV": {"ωB97M-V": 4.85, "PBE0-D3(BJ)": 4.76, "r²SCAN-D4": 4.86, "B2GP-PLYP-D3(BJ)": 4.91, "CCSD(T)": 4.93}, "agreement": "They agree on its sign, and span 0.17 eV (4% of ωB97M-V's).", "of_which_eV": {"zero-point": -0.14, "spin–orbit": 0.0}}, {"dissociative ionisation": "e⁻ + MoO2(OH) → MoO2⁺ + OH + 2 e⁻", "eV": {"ωB97M-V": 13.48, "PBE0-D3(BJ)": 13.45, "r²SCAN-D4": 13.51, "B2GP-PLYP-D3(BJ)": 13.51, "CCSD(T)": 13.4}, "agreement": "They agree on its sign, and span 0.11 eV (1% of ωB97M-V's).", "of_which_eV": {"zero-point": -0.13, "spin–orbit": 0.0}, "dissociation_energy_of_MoO2(OH)⁺_into_these_in_ωB97M-V_eV": 4.44}, {"dissociative ionisation": "e⁻ + MoO2(OH) → MoO2 + OH⁺ + 2 e⁻", "eV": {"ωB97M-V": 17.83, "PBE0-D3(BJ)": 17.72, "r²SCAN-D4": 17.85, "B2GP-PLYP-D3(BJ)": 17.84, "CCSD(T)": 17.86}, "agreement": "They agree on its sign, and span 0.14 eV (1% of ωB97M-V's).", "of_which_eV": {"zero-point": -0.18, "spin–orbit": 0.0}, "dissociation_energy_of_MoO2(OH)⁺_into_these_in_ωB97M-V_eV": 8.78}, {"dissociative attachment": "e⁻ + MoO2(OH) → MoO2⁻ + OH", "eV": {"ωB97M-V": 2.77, "PBE0-D3(BJ)": 2.71, "r²SCAN-D4": 2.89, "B2GP-PLYP-D3(BJ)": 3.03, "CCSD(T)": 2.87}, "agreement": "They agree on its sign, and span 0.32 eV (12% of ωB97M-V's).", "of_which_eV": {"zero-point": -0.16, "spin–orbit": 0.0}, "dissociation_energy_of_MoO2(OH)⁻_into_these_in_ωB97M-V_eV": 4.75}, {"dissociative attachment": "e⁻ + MoO2(OH) → MoO2 + OH⁻", "eV": {"ωB97M-V": 3.15, "PBE0-D3(BJ)": 3.19, "r²SCAN-D4": 3.25, "B2GP-PLYP-D3(BJ)": 3.17, "CCSD(T)": 3.16}, "agreement": "They agree on its sign, and span 0.10 eV (3% of ωB97M-V's).", "of_which_eV": {"zero-point": -0.14, "spin–orbit": 0.0}, "dissociation_energy_of_MoO2(OH)⁻_into_these_in_ωB97M-V_eV": 5.13}, {"ion pair": "e⁻ + MoO2(OH) → MoO2⁺ + OH⁻ + e⁻", "eV": {"ωB97M-V": 11.78, "PBE0-D3(BJ)": 11.87, "r²SCAN-D4": 11.89, "B2GP-PLYP-D3(BJ)": 11.77, "CCSD(T)": 11.62}, "agreement": "They agree on its sign, and span 0.27 eV (2% of ωB97M-V's).", "of_which_eV": {"zero-point": -0.13, "spin–orbit": 0.0}}]}], "notes": ["In ωB97M-V the lowest dissociative ionisation here is e⁻ + MoO2(OH) → MoO2⁺ + OH + 2 e⁻, at 13.48 eV. It's the lowest in the other methods too.", "In ωB97M-V the lowest dissociative attachment here is e⁻ + MoO2(OH) → MoO2⁻ + OH, at 2.77 eV. It's the lowest in the other methods too."]}, "structures": [{"species": "MoO2(OH)", "spin": "doublet", "⟨S²⟩_in_ωB97M-V": 0.75, "in_ωB97X-D3(BJ)": {"parts": [{"part": "Mo", "count": 1, "Hirshfeld_charge_e": 0.9, "Hirshfeld_spin": 0.94}, {"part": "O", "count": 2, "distances_Å": {"Mo–O": 1.677}, "Hirshfeld_charge_e": -0.37, "Hirshfeld_spin": 0.02}, {"part": "OH", "count": 1, "distances_Å": {"Mo–O": 1.876}, "Hirshfeld_charge_e": -0.16, "Hirshfeld_spin": 0.01}], "angles_degrees": {"O–Mo–O": [113, 118, 120]}, "zero_point_energy_eV": 0.521, "harmonic_wavenumbers_cm⁻¹": "126 222 327 389 565 745 1029 1077 3922", "atoms_Å": "Mo 0.000 0.000 0.000; O -1.060 1.225 -0.433; O 0.270 -0.067 1.654; O 1.379 -0.417 -1.202; H 2.296 -0.666 -1.069"}}, {"species": "MoO2(OH)⁺", "spin": "singlet", "spins_relaxed": ["singlet", "triplet"], "starts_relaxed": {"by the learned potential": 26, "by DFT": 8}, "in_ωB97X-D3(BJ)": {"parts": [{"part": "Mo", "count": 1, "Hirshfeld_charge_e": 1.39}, {"part": "O", "count": 2, "distances_Å": {"Mo–O": 1.641}, "Hirshfeld_charge_e": -0.19}, {"part": "OH", "count": 1, "distances_Å": {"Mo–O": 1.811}, "Hirshfeld_charge_e": 0.0}], "angles_degrees": {"O–Mo–O": [106, 110, 112]}, "zero_point_energy_eV": 0.536, "harmonic_wavenumbers_cm⁻¹": "223 263 276 409 570 851 1100 1146 3807", "atoms_Å": "Mo 0.000 0.000 0.000; O -0.686 1.489 -0.047; O 0.614 -0.152 1.513; O 1.284 -0.125 -1.270; H 2.242 -0.217 -1.376"}}, {"species": "MoO2(OH)⁻", "spin": "singlet", "spins_relaxed": ["singlet", "triplet"], "electronic_energies_of_other_low_spins_over_this_one_eV": {"triplet": {"ωB97M-V": 0.25, "PBE0-D3(BJ)": 0.1, "r²SCAN-D4": 0.14, "B2GP-PLYP-D3(BJ)": 0.32}}, "starts_relaxed": {"by the learned potential": 44, "by DFT": 14}, "in_ωB97X-D3(BJ)": {"parts": [{"part": "Mo", "count": 1, "Hirshfeld_charge_e": 0.34}, {"part": "O", "count": 2, "distances_Å": {"Mo–O": 1.714}, "Hirshfeld_charge_e": -0.52}, {"part": "OH", "count": 1, "distances_Å": {"Mo–O": 1.936}, "Hirshfeld_charge_e": -0.3}], "angles_degrees": {"O–Mo–O": [117, 121, 122]}, "zero_point_energy_eV": 0.499, "harmonic_wavenumbers_cm⁻¹": "106 201 306 372 561 635 940 999 3934", "atoms_Å": "Mo 0.000 0.000 0.000; O -1.359 0.899 -0.533; O 0.001 -0.537 1.631; O 1.473 -0.379 -1.197; H 2.227 -0.876 -0.877"}}], "notes_on_the_results": {"doubts": ["ωB97M-V is 0.45 eV from CCSD(T) for e⁻ + MoO2(OH) → MoO(OH)⁺ + O⁻ + e⁻ (and over 0.35 eV for 1 more threshold), so the main value is unsure.", "CCSD(T) is unsure, since its triples move it by 0.78 eV for e⁻ + MoO2(OH) → MoO(OH) + O⁺ + 2 e⁻ (and over 0.6 eV for 2 more thresholds).", "In the reference determinant of B2GP-PLYP-D3(BJ), MoO2⁺ is a mixture of spins (⟨S²⟩ is 0.91, against 0.75 for a pure doublet), which makes B2GP-PLYP-D3(BJ) less sure."]}, "run_times": ["ωB97X-D3(BJ) relaxations of a neutral species, with its vibrations, and its single points in four functionals and with spin–orbit coupling, and its ions at that structure, its Hartree–Fock orbitals and its dipole in small fields, in PySCF, 5 runs (1 to 5 atoms): 21 to 447 s each on 4 vCPUs (AMD EPYC, Intel Xeon).", "CCSD(T) in a quadruple-zeta basis, in PySCF, 6 runs (5 atoms): 64 to 347 s each on 16 vCPUs (AMD EPYC, Intel Xeon).", "search over the ions' shapes, conformers and spins, with the learned potential OrbMol-v2, 3 runs (3 to 5 atoms): 17 to 40 s each on 4 vCPUs (AMD EPYC).", "ωB97X-D3(BJ) relaxations of a cation, with its vibrations, and its single points in four functionals and with spin–orbit coupling, in PySCF, 5 runs (1 to 5 atoms): 7 to 500 s each on 4 vCPUs (AMD EPYC).", "ωB97X-D3(BJ) relaxations of an anion, with its vibrations, and its single points in four functionals and with spin–orbit coupling, in PySCF, 5 runs (1 to 5 atoms): 10 to 638 s each on 4 vCPUs (AMD EPYC).", "search over shapes, conformers and spins, with the learned potential OrbMol-v2 (4 atoms): 25 s on 4 vCPUs (AMD EPYC).", "CCSD(T) in a quadruple-zeta basis, in PySCF, 9 runs (3 to 4 atoms): 125 to 441 s each on 8 vCPUs (AMD EPYC, Intel Xeon).", "CCSD(T) in a quadruple-zeta basis, in PySCF, 6 runs (1 to 2 atoms): 5 to 10 s each on 4 vCPUs (AMD EPYC)."]}